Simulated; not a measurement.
{"formula": "NaLaSiO4", "space_group": "Pnma", "property": "orbital make-up of the electronic states", "method": {"name": "r²SCAN, with Löwdin's projections of the states", "program": "our DFT code", "known_error": "In our tests on 61 crystals, our DFT code and VASP agreed within 0.05 eV on a centre and 1 point on a share nine times in ten, but another choice of orbitals often changes a share by 10 to 60% of itself, and typically moves a centre by 0.1 eV, or by 0.3 for an early metal's d and 0.7 for a metal's p."}, "notes": ["Our DFT code projects the states on free atoms' orbitals, made orthogonal by Löwdin's method, and our own script averages over energy, so counts and shares are approximate.", "A shell's centre is the mean energy of the middle 80% of its filled states, over all its element's atoms, and its marks are the means around their 10% and 90% points. Its count includes its share of the bonds, so a formally empty shell has one too.", "What a shell has below the lowest energy that is counted, as in the 2s bands of N, O and F, is left out, so its count can be short.", "Energies are from the valence-band top, and states are counted down to −12 eV. A shell may have gaps between its marks, so its centre is a mean and needn't be a level. Weight in a distant band can pull a mark far out, and the centre too.", "The shares of the highest filled and the lowest empty state are means over any states that are degenerate with them. Those within 0.3 eV can differ, since a flatter band nearby can outweigh that state.", "The rest of the states lies in shells that aren't named, such as most elements' outer s, or in no orbital, as between the atoms. At the lowest empty state it is so large that the named shells are a poor description. Most metals' empty p shells aren't projected on, so their neighbours' counts and shares take in part of that weight.", "The d shell of La is wide enough to take in part of the neighbours' states, so its weight in the filled states can be too high.", "The f shell of La is empty in the free atom, so its count is mixed in from other states, and its weight in the filled states depends much on the projection.", "r²SCAN puts the empty f levels of La too low, so their share of the lowest empty states can be too high.", "The remaining notes are on the crystal's structure and ground state.", "The gap in r²SCAN is typically 20 to 30% too narrow, by our tests."], "structure": {"cell": {"a": 7.084, "b": 5.466, "c": 9.631}, "sites": [["Na", "4c", 0.1631, 0.25, 0.0559], ["La", "4c", 0.5015, 0.25, 0.8061], ["Si", "4c", 0.227, 0.25, 0.4161], ["O", "4c", -0.0029, 0.25, 0.4307], ["O", "4c", 0.3191, 0.25, 0.5723], ["O", "8d", 0.2081, 0.5043, 0.8347]], "relaxed_in": "r²SCAN", "starting_structure": "a calculated one from the Materials Project"}, "values": {"filled_shells": {"La 5d": {"electrons_per_atom": 1.1, "centre_eV": -2.65, "lower_mark_eV": -4.5, "upper_mark_eV": -0.9}, "La 4f": {"electrons_per_atom": 0.2, "centre_eV": -1.67, "lower_mark_eV": -4.0, "upper_mark_eV": -0.4}, "Si 3p": {"electrons_per_atom": 0.9, "centre_eV": -3.58, "lower_mark_eV": -4.1, "upper_mark_eV": -2.4}, "O 2p": {"electrons_per_atom": 5.0, "centre_eV": -1.97, "lower_mark_eV": -4.3, "upper_mark_eV": -0.4}}, "shares_within_0.3_eV_of_the_valence_band_top_percent": {"O 2p": 96, "La 5d": 1, "La 4f": 1, "the rest": 2}, "shares_within_0.3_eV_of_the_conduction_band_bottom_percent": {"La 4f": 39, "La 5d": 20, "O 2p": 4, "Si 3p": 1, "the rest": 37}, "shares_of_the_highest_filled_state_percent": {"O 2p": 99, "the rest": 1}, "shares_of_the_lowest_empty_state_percent": {"La 5d": 18, "La 4f": 16, "O 2p": 3, "the rest": 64}}, "ground_state": {"method": "r²SCAN", "program": "our DFT code", "energy_above_hull_meV_per_atom": 7, "magnetic_order": "none"}, "notes_on_the_results": {"notes": ["The remaining notes are on the crystal's structure and ground state.", "The crystal lies 7 meV per atom above another structure of this formula, one from the Materials Project in space group Pna2_1."]}, "run_times": {"this_property": ["Our DFT code, r²SCAN single point with density of states (28 atoms, 60 k-points, 480-point k-mesh for the density of states): 65 s on 16 vCPUs (Intel Xeon)."]}}